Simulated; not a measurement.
{"formula": "Na2Ge3P3", "space_group": "C2/m", "property": "point defect", "of": {"defect": "P vacancy", "site": ["P", "4i", 0.2522, 0, 0.804]}, "method": {"name": "HSE06 supercell at one k-point, with the atoms held where r²SCAN left them after a search in PBEsol, and corrected for its size", "program": "VASP 6.6.1, with our DFT code for the band gap and the permittivities, our DFT code for the step to the valence-band top, and pydefect 0.10.1 for the correction", "known_error": "This sort of defect wasn't checked systematically, but donors' levels deeper than 0.1 eV were 0.3 eV from measured ones on average, and anion vacancies' 0.5 eV; it binds localised holes less deeply than our study in r²SCAN, by up to 2 eV in the widest gaps. Any check of this hybrid's levels against measurement, here or in the notes, used r²SCAN's step from the supercell's highest filled level to the valence-band top. None was repeated with the hybrid's own step, which is used here. That step is calculated in our DFT code, and is taken to be the same in VASP."}, "notes": ["The remaining notes are on the crystal's structure and ground state.", "The gap in r²SCAN is typically 20 to 30% too narrow, by our tests."], "caution": "Some of these results are doubtful; see the notes after them.", "structure": {"cell": {"a": 17.614, "b": 3.615, "c": 11.374, "beta": 93.06}, "sites": [["Na", "4i", 0.1531, 0, 0.0345], ["Na", "4i", 0.1674, 0, 0.3608], ["Ge", "4i", 0.01, 0, 0.207], ["Ge", "4i", 0.0433, 0, 0.5885], ["Ge", "4i", 0.3273, 0, 0.2376], ["P", "4i", 0.2522, 0, 0.804], ["P", "4i", 0.373, 0, 0.4373], ["P", "4i", 0.4356, 0, 0.1288]], "relaxed_in": "r²SCAN", "starting_structure": "a calculated one from the Open Quantum Materials Database"}, "values": {"host_band_gap_eV": 1.73, "stable_charges": [1, 0, -1], "transition_levels": [{"charges": "+1/0", "above_valence_band_eV": 0.23, "below_conduction_band_eV": 1.5}, {"charges": "0/-1", "above_valence_band_eV": 0.65, "below_conduction_band_eV": 1.07}]}, "ground_state": {"method": "r²SCAN", "program": "our DFT code", "energy_above_hull_meV_per_atom": 0, "magnetic_order": "none"}, "notes_on_the_results": {"notes": ["Charges from +3 to −1 were calculated, in a supercell of 48 atoms whose images lie 10.3 Å apart. There, at one mean-value k-point, away from Γ, VASP relaxed 17 defect structures with PBEsol, and then, with r²SCAN, the best at each charge that the defect held. A relaxation stops, often at its first step in the second functional, once it is predicted to gain under 4 meV more in the first or 8 meV in the second, and that gain is counted. One that runs out of steps may have up to 50 meV left. The size correction (after Kumagai and Oba) uses a static permittivity of 11.3 to 13.0 by axis. Of three sites it is on the one that is lowest at a charge of +1, by 0.20 and 0.20 eV in PBEsol. Its other charges were started only there, and on another site its levels may differ.", "VASP then ran HSE06 on five of the defect's structures and on the perfect cell, with the atoms held. Those are the states that were stable in r²SCAN or might become so, and the hybrid hasn't tested any other charge. The valence-band top is the perfect cell's highest level, moved by HSE06's own step from its k-point to the true top, and the gap of 1.7 eV is HSE06's by our DFT code. The step from the perfect cell's highest filled level to the valence-band top is 0.50 eV, by two HSE06 runs in our DFT code on r²SCAN's structures: the perfect supercell at its one k-point, and the crystal's own cell on a k-mesh. Having only one k-point shifts that level, usually downwards through the exact exchange, and counting the step from it cancels that error.", "As the Fermi level rises through the gap, the defect's charge goes from +1 to 0, then −1. (+1/0) lies 0.23 eV above the valence-band top and 1.50 eV below the conduction-band bottom. (0/−1) lies 0.65 eV above the valence-band top and 1.07 eV below the conduction-band bottom.", "Counting from the valence-band top, the study from r²SCAN's energies, in the same gap, has (+1/0) unsettled at 0.05 eV; (0/−1) at 0.78 eV. That study's energy at a charge of 0 isn't plain r²SCAN's, whose self-interaction tends to spread a carrier. The trapped hole's energy is taken from its orbital, as calculated in the same structure without that carrier.", "At a charge of +1, its 2 nearest Ge (at first 2.32 Å away) move about 0.15 Å inwards. At a charge of 0, with one unpaired electron and 53% of the atoms' spin on two Ge, its 2 nearest Ge (at first 2.32 Å away) move about 0.25 Å inwards. At a charge of −1, its 2 nearest Ge (at first 2.32 Å away) move about 0.3 Å inwards.", "With self-interaction taken out, the study in r²SCAN traps a hole 0.78 eV from the valence-band top, at a charge of 0. Methods can differ by half an eV or more on such a carrier, even on one structure."]}, "run_times": {"this_property": ["Our DFT code, r²SCAN single point (16 atoms, 48 k-points): 19 s on 4 vCPUs (Intel Xeon).", "Our DFT code, HSE06 single point with band energies (16 atoms, 60 k-points, bands at 6 k-points): 2.5 min on 32 vCPUs (Intel Xeon).", "Our DFT code, r²SCAN single point with band energies (16 atoms, 60 k-points, bands at 4 k-points): 24 s on 4 vCPUs (Intel Xeon).", "Our DFT code, r²SCAN DFPT Γ-point phonons, permittivity and Born charges with their ground state (16 atoms, 60 k-points, further k-points of its own for the field's response): 80 s on 16 vCPUs (AMD EPYC).", "pydefect, finite-size charge corrections, 45 runs: 2 to 4 s each on 4 vCPUs, summing to 1.9 min.", "Our DFT code, HSE06 single point of the perfect supercell for the step to the valence-band top (48 atoms, 1 k-point): 11 s on 16 vCPUs (Intel Xeon).", "Our DFT code, HSE06 single point with band edges for the step to the valence-band top (16 atoms, 63 k-points): 34 s on 16 vCPUs (Intel Xeon).", "Its runs, timed or not, include those on the perfect crystal, and the semilocal search for the defect's structures."]}}